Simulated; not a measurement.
{"formula": "Sr3FeTiO7", "space_group": "I4mm", "property": "plasma frequency and Fermi velocity", "method": {"name": "r²SCAN+U (U = 2.5 eV on Fe and 1.4 eV on Ti)", "program": "The DFT code and BoltzTraP2 26.3.1", "known_error": "In our tests on 28 metals, its plasma frequencies missed the measured ones by 13% in the median and were mostly too high, most of all in the magnets Fe and FeSn, at 1.7 and 2.6 times the measured."}, "notes": ["BoltzTraP2 interpolated the bands from 335 irreducible k-points. The sums over the Fermi surface are at 300 K, without spin–orbit coupling. The plasma frequency is Drude's, unscreened. All electrons are taken to have one mean free path λ, which isn't calculated. Correlations that make electrons heavier are left out.", "These figures depend on the U, and this method can leave a real Mott insulator metallic.", "These are the figures of the magnetic order that is given, and can change much with that order.", "The remaining notes are on the crystal's structure and ground state.", "r²SCAN+U can choose the wrong magnetic order, or give one to a crystal that really has none."], "caution": "The crystal's structure or ground state is in some doubt; see the notes after the results.", "values": {"plasma_frequency_eV": 1.83, "rms_fermi_velocity_1e5_m_per_s": 5.38, "resistivity_times_mean_free_path_1e-16_ohm_m2": 80.5, "lowest_plasma_frequency_eV": 0.33, "highest_plasma_frequency_eV": 2.23, "resistivity_times_mean_free_path_along_best_axis_1e-16_ohm_m2": 54.4, "resistivity_times_mean_free_path_along_worst_axis_1e-16_ohm_m2": null, "spin_polarisation_of_current_percent": 100}, "structure": {"cell": {"a": 3.891, "c": 20.156}, "sites": [["Sr", "2a", 0, 0, 0], ["Sr", "2a", 0, 0, 0.179], ["Sr", "2a", 0, 0, 0.3668], ["Fe", "2a", 0, 0, 0.5847], ["Ti", "2a", 0, 0, 0.7791], ["O", "2a", 0, 0, 0.4894], ["O", "2a", 0, 0, 0.68], ["O", "2a", 0, 0, 0.8756], ["O", "4b", 0, 0.5, 0.0857], ["O", "4b", 0, 0.5, 0.2777]], "relaxed_in": "r²SCAN+U (U = 2.5 eV on Fe and 1.4 eV on Ti)", "starting_structure": "a calculated one, made by putting other elements into a structure from the Materials Project or the Crystallography Open Database and relaxing it with the learned potential PET-OMat"}, "ground_state": {"method": "r²SCAN+U", "program": "dft", "energy_above_hull_meV_per_atom": 5, "magnetic_order": "ferromagnetic", "kind_of_order_is_decided_in_this_method": false}, "notes_on_the_results": {"notes": ["The plasma frequency is 2.23 eV in the ab plane and 0.33 along c, with a root mean square of 1.83.", "The resistivity times λ is 54.4 × 10⁻¹⁶ Ω m² in the ab plane and 1900 along c, with a harmonic mean of 80.5. A product of over 999 isn't given as a value, since it is only rough, and the k-mesh's noise can make it far too low.", "The mean plasma frequency is 1.83 eV for the majority spin and 0.00 eV for the minority spin, which add in squares. In these sums the two spins have 0.06 and 0.00 states per eV and atom. With one relaxation time, the current's spin polarisation is 100%, in favour of the majority spin.", "The remaining notes are on the crystal's structure and ground state.", "The magnetic order is undecided, since the lowest states are too close to rank with confidence.", "The Fe ions lie on a symmetry axis and, by a rough count from the net moment, may have their d level partly filled, and no run started from a Jahn–Teller distortion that alternates from ion to ion. So r²SCAN+U could have missed a gap that needs such a distortion, or an order of the orbitals or charges.", "The crystal comes out as a metal with its U, which suits insulators: a U favours moments, and an order of charges or orbitals that would open a gap can be missed."]}, "run_times": {"this_property": ["r²SCAN+U single point with band energies, 5 runs (12 atoms, 1,600 k-points, spin-polarised): from 33 s (bands at 65 k-points) to 65 s (bands at 320 k-points) on 16 vCPUs (AMD EPYC), summing to 4.3 min.", "BoltzTraP2, band interpolation and Boltzmann transport, 3 runs (12 atoms, 2 bands): from 3 s (65 irreducible k-points) to 3 s (335 irreducible k-points) on 4 vCPUs (Intel Xeon), summing to 9 s.", "Together these used 69 vCPU-minutes."]}}